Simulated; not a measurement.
{"formula": "RhSe2", "space_group": "Pa-3", "property": "relaxed structure and ground state", "method": {"name": "vdW-DF3-opt2", "program": "VASP 6.6.1", "in_general": "The crystal is relaxed with density functional theory in VASP, a plane-wave PAW code, using vdW-DF3-opt2, a nonlocal van der Waals functional, with spin. DFT starts from a learned potential's guess (PET-MAD or PET-OMat) where that lies near the starting structure, and from the starting structure too where the guess goes far. A few collinear magnetic orders are tried wherever a moment survives, and the relaxation keeps the starting symmetry unless such an order lowers it. All this is at 0 K, for perfectly ordered crystals, without zero-point energy, spin–orbit coupling or a Hubbard U. VASP gives the energies, forces and stresses, and our own optimiser moves the atoms and the cell, with the stress corrected for the finite cutoff."}, "structure": {"cell": {"a": 6.049}, "sites": [["Rh", "4a", 0, 0, 0], ["Se", "8c", 0.3757, 0.3757, 0.3757]], "relaxed_in": "vdW-DF3-opt2", "starting_structure": "a calculated one from the Materials Project", "before_relaxation": {"space_group": "Pa-3", "cell": {"a": 6.05}, "sites": [["Rh", "4a", 0, 0, 0], ["Se", "8c", 0.3773, 0.3773, 0.3773]]}}, "values": {"volume_Å3_per_atom": 18.44, "density_g_per_cm3": 7.83, "formation_energy_eV_per_atom": -0.428, "band_gap_eV": 0.0, "magnetic_order": "none"}, "notes_on_the_results": {"notes": ["Relaxed RhSe₂: space group Pa-3, 12 atoms in the primitive cell, 18.44 Å³ per atom, 7.83 g/cm³", "Neighbours: Rh has 6 Se at 2.51 Å [RhSe₆ octahedron, angles 85 to 95°]. Se has 3 Rh at 2.51 Å and 1 Se at 2.61 Å.", "Formation energy: −0.428 eV per atom, from fcc Rh (space group Fm-3m) and trigonal Se (space group P3_121).", "Magnetism: no moments. No lower state came from starting with parallel spins.", "Band gap (vdW-DF3-opt2): none, so it is a metal. The density of states at the Fermi level, averaged over about 0.1 eV, is 0.80 per eV per atom."]}, "run_times": {"this_calculation": ["VASP, vdW-DF3-opt2 single point, 4 runs (12 atoms): from 33 s (108 k-points, light settings) to 52 s (250 k-points) on 16 vCPUs, summing to 2.8 min.", "The learned potential PET-OMat, finite-difference Hessian to precondition DFT's relaxation (12 atoms): 8 s on 4 vCPUs (AMD EPYC).", "VASP, vdW-DF3-opt2 relaxation (12 atoms, 5×5×5 k-mesh, 3 steps): 1.9 min on 16 vCPUs (AMD EPYC).", "VASP, vdW-DF3-opt2 single point with band energies (12 atoms, 250 k-points, bands at 35 k-points): 87 s on 16 vCPUs (AMD EPYC).", "Together these used 98 vCPU-minutes."]}}